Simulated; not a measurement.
{"material": "amorphous Zr₀.₈Ta₀.₂O₂.₁ on Si", "family": "amorphous insulators on silicon, germanium and other cubic channels", "design": {"channel": "Si", "host": "Zr", "guest": "Ta", "share": 0.2, "nitrogen": 0}, "what": "one periodic stack of amorphous Zr₀.₈Ta₀.₂O₂.₁ and Si(001), with two interfaces", "formula": "Ta8Zr32O100Si88", "method": "A stack is periodic, with two abrupt interfaces on Si(001), and has no native oxide, interlayer, hydrogen or fixed charge. The insulator has just enough extra anions to take the electrons of the faces' cut bonds. The insulator was melted and quenched between the faces by the learned potential PET-MAD, with every mass set to 25 u, under restraints that keep the channel whole, its back bonds free of anions, the anions apart and the film unpolarised. Then r²SCAN relaxed it for up to about eight steps at one k-point, with the channel's inner planes held, and lined up the two sides by the potentials at their atoms. The insulator's edges are medians over 6 cells of the glass alone, which PET-MAD quenched and r²SCAN relaxed. They are from PBE0 with 1/ε∞ of exact exchange, in one snapshot of PET-MAD's zero-point and 300 K vibrations. The channel's edges are HSE06's at r²SCAN's lattice, with the valence edge raised as spin–orbit coupling raises r²SCAN's. The code is our DFT code, but for the channel's lattice and spin–orbit shift and the glass's ε∞, which are VASP's.", "check_against_measurements": {"summary": "This method failed its check, against internal photoemission from one group on 12 channels and photoemission from seven groups on silicon. Between channels, a change in the insulator's conduction edge over the channel's valence edge was 0.68 eV off (root mean square), where 0.5 was allowed and predicting no change gives 0.70. A change of insulator was 0.69 eV off for electrons, against 0.64, and 0.87 for holes, against 0.92. Without silica, both were about twice as far off as predicting no change. Against internal photoemission, the conduction edges of insulators other than silica lay 0.5 eV too low on silicon, on average, and 0.5 eV too high on germanium. Barriers for holes were 0.7 eV too high on average, and Al₂O₃'s and HfO₂'s on silicon 0.9 to 2.3 eV too high. Nine of the alloy channels weren't compared, SiGe among them. The channel's gap, which the barrier for electrons subtracts, is unchecked, as are the density, the permittivity and the bonds.", "properties": {}}, "caveats": ["The potential feels no long-range field, and it sets where the ions near the interface end up, and so the interface's dipole. Melting eight pairs again in r²SCAN moved their mean barriers by up to 0.7 eV, and the standard errors leave that out.", "A stack has a gap if r²SCAN gives it over 0.3 eV at its one k-point. The others are averaged in, and the mean is unsound if they are the majority.", "By our own rule, a cell is partly crystallised if its cations' strongest Bragg peak is over half a perfect crystal's. Glassy ones have 0.15 to 0.4 of it, and some lie between.", "The hybrid's gaps of these glasses can miss those of real films by about 2 eV either way. Silica's is 9.9 eV against a measured 8.9 (Afanas'ev and Stesmans, 2000)."], "why_null": "On silicon, melts by this potential put the conduction edges of Al₂O₃, AlN and ZrO₂ 0.9 to 1.7 eV below those from internal photoemission, so such melts' barriers are left null where the cations are mostly Al or mostly Zr.", "against_photoemission": "This very pair wasn't compared. In the check's ZrO₂ on Si, the insulator's conduction edge over the channel's valence edge is 0.57 eV below the median of 3 series of measurements (whose values span 1.0 eV), and the barrier for holes is 0.30 eV above the median of 3 series of measurements (whose values span 0.6 eV). This design may miss by another amount.", "this_stack": {"electron_barrier_ev": null, "hole_barrier_ev": null, "r2scan_gap_at_one_k_point_ev": 0.719}, "mean_of_all_stacks": {"electron_barrier_ev": null, "hole_barrier_ev": null, "percent_with_a_gap": 100.0}, "partly_crystallised": false, "strongest_bragg_peak_of_the_cations": 0.224, "mean_atom_of_the_channel_faces": {"bonds_to_insulator_anions": 2.062, "bonds_to_insulator_cations": 0.0, "bonds_along_the_face": 0.0, "share_with_under_four_bonds": 0.0}, "largest_force_left_ev_angstrom": 0.062, "quench_ps": 13.8, "structure_from_learned_potential": {"lattice_angstrom": [[10.88, 0.0, 0.0], [0.0, 10.88, 0.0], [0.0, 0.0, 31.702]], "sites_fractional": [["Si", 0.9607, 0.9905, 0.4343], ["Si", 0.2775, 0.2755, 0.4281], ["Si", 0.0371, 0.5117, 0.4337], ["Si", 0.2378, 0.726, 0.4308], ["Si", 0.5315, 0.0153, 0.4276], ["Si", 0.7126, 0.2428, 0.4328], ["Si", 0.4794, 0.4868, 0.4278], ["Si", 0.7642, 0.7742, 0.43], ["Si", 0.1319, 0.3765, 0.3849], ["Si", 0.3796, 0.123, 0.3884], ["Si", 0.123, 0.8823, 0.3939], ["Si", 0.3745, 0.6285, 0.3841], ["Si", 0.6179, 0.3767, 0.3851], ["Si", 0.867, 0.1364, 0.3895], ["Si", 0.6351, 0.8798, 0.3823], ["Si", 0.877, 0.6188, 0.3931], ["Si", 0.9997, 0.2511, 0.3448], ["Si", 0.2479, 0.9995, 0.3464], ["Si", 0.0004, 0.7503, 0.3476], ["Si", 0.2523, 0.5015, 0.3416], ["Si", 0.4974, 0.2482, 0.3428], ["Si", 0.7565, 0.0084, 0.342], ["Si", 0.503, 0.7532, 0.3428], ["Si", 0.7525, 0.5017, 0.3456], ["Si", 0.125, 0.125, 0.3003], ["Si", 0.375, 0.375, 0.3003], ["Si", 0.125, 0.625, 0.3003], ["Si", 0.375, 0.875, 0.3003], ["Si", 0.625, 0.125, 0.3003], ["Si", 0.875, 0.375, 0.3003], ["Si", 0.625, 0.625, 0.3003], ["Si", 0.875, 0.875, 0.3003], ["Si", 0.0, 0.0, 0.2574], ["Si", 0.25, 0.25, 0.2574], ["Si", 0.0, 0.5, 0.2574], ["Si", 0.25, 0.75, 0.2574], ["Si", 0.5, 0.0, 0.2574], ["Si", 0.75, 0.25, 0.2574], ["Si", 0.5, 0.5, 0.2574], ["Si", 0.75, 0.75, 0.2574], ["Si", 0.125, 0.375, 0.2145], ["Si", 0.375, 0.125, 0.2145], ["Si", 0.125, 0.875, 0.2145], ["Si", 0.375, 0.625, 0.2145], ["Si", 0.625, 0.375, 0.2145], ["Si", 0.875, 0.125, 0.2145], ["Si", 0.625, 0.875, 0.2145], ["Si", 0.875, 0.625, 0.2145], ["Si", 0.0, 0.25, 0.1716], ["Si", 0.25, 0.0, 0.1716], ["Si", 0.0, 0.75, 0.1716], ["Si", 0.25, 0.5, 0.1716], ["Si", 0.5, 0.25, 0.1716], ["Si", 0.75, 0.0, 0.1716], ["Si", 0.5, 0.75, 0.1716], ["Si", 0.75, 0.5, 0.1716], ["Si", 0.125, 0.125, 0.1287], ["Si", 0.375, 0.375, 0.1287], ["Si", 0.125, 0.625, 0.1287], ["Si", 0.375, 0.875, 0.1287], ["Si", 0.625, 0.125, 0.1287], ["Si", 0.875, 0.375, 0.1287], ["Si", 0.625, 0.625, 0.1287], ["Si", 0.875, 0.875, 0.1287], ["Si", 0.0006, 0.9964, 0.0851], ["Si", 0.2544, 0.2502, 0.0843], ["Si", 0.0002, 0.4975, 0.0848], ["Si", 0.2489, 0.7523, 0.0857], ["Si", 0.5025, 0.997, 0.0848], ["Si", 0.7529, 0.2466, 0.0853], ["Si", 0.5031, 0.4954, 0.0844], ["Si", 0.7486, 0.7542, 0.0876], ["Si", 0.133, 0.3783, 0.0404], ["Si", 0.3767, 0.1184, 0.0412], ["Si", 0.1211, 0.8707, 0.0404], ["Si", 0.3816, 0.6325, 0.0445], ["Si", 0.6245, 0.3613, 0.041], ["Si", 0.8794, 0.1225, 0.0419], ["Si", 0.6342, 0.875, 0.0412], ["Si", 0.865, 0.627, 0.046], ["Si", 0.0254, 0.2297, 0.0006], ["Si", 0.2316, 0.0123, 0.9989], ["Si", 0.016, 0.7145, 0.0007], ["Si", 0.246, 0.5278, 0.0005], ["Si", 0.5314, 0.2043, 0.9973], ["Si", 0.7508, 0.0052, 0.9964], ["Si", 0.4819, 0.7793, 0.0005], ["Si", 0.7272, 0.5131, 0.0026], ["O", 0.0606, 0.8111, 0.8739], ["Zr", 0.157, 0.6743, 0.7623], ["O", 0.414, 0.3743, 0.6156], ["O", 0.0751, 0.7756, 0.5602], ["O", 0.0369, 0.2883, 0.5524], ["O", 0.5348, 0.2934, 0.5402], ["Ta", 0.4473, 0.2304, 0.5858], ["Zr", 0.1687, 0.3671, 0.5166], ["O", 0.4811, 0.4834, 0.6818], ["O", 0.4973, 0.7533, 0.9487], ["O", 0.6671, 0.4554, 0.7377], ["O", 0.8148, 0.41, 0.8986], ["O", 0.0973, 0.495, 0.6858], ["O", 0.8687, 0.4441, 0.652], ["O", 0.9772, 0.2645, 0.9535], ["O", 0.8119, 0.6742, 0.8933], ["Zr", 0.5007, 0.7576, 0.4882], ["O", 0.2743, 0.2904, 0.7017], ["O", 0.6458, 0.1091, 0.9855], ["Zr", 0.9711, 0.6285, 0.6682], ["O", 0.0068, 0.0485, 0.8876], ["Ta", 0.3666, 0.8917, 0.9249], ["O", 0.3297, 0.5217, 0.8612], ["O", 0.081, 0.0445, 0.5642], ["Zr", 0.1778, 0.6401, 0.8687], ["O", 0.5088, 0.6643, 0.7598], ["O", 0.3364, 0.137, 0.6354], ["O", 0.0597, 0.5895, 0.8149], ["O", 0.736, 0.1921, 0.7708], ["O", 0.9559, 0.9452, 0.7268], ["O", 0.4182, 0.9371, 0.6751], ["O", 0.8562, 0.4871, 0.9755], ["O", 0.8218, 0.483, 0.8194], ["O", 0.4118, 0.2436, 0.7808], ["O", 0.2735, 0.5341, 0.7502], ["Zr", 0.6355, 0.4338, 0.5189], ["O", 0.2315, 0.5183, 0.5438], ["Ta", 0.4761, 0.5441, 0.6169], ["O", 0.0296, 0.5425, 0.6021], ["O", 0.3289, 0.5062, 0.9582], ["O", 0.6805, 0.7409, 0.4705], ["Zr", 0.5848, 0.3088, 0.7714], ["O", 0.8085, 0.9438, 0.9532], ["Zr", 0.9379, 0.1201, 0.5378], ["O", 0.4922, 0.8046, 0.5462], ["O", 0.4403, 0.0262, 0.751], ["O", 0.2901, 0.8405, 0.6071], ["O", 0.7528, 0.9635, 0.7674], ["O", 0.2792, 0.7819, 0.7223], ["Zr", 0.7525, 0.0824, 0.8231], ["O", 0.1014, 0.75, 0.6468], ["O", 0.6178, 0.7793, 0.7046], ["O", 0.4902, 0.9297, 0.4665], ["O", 0.7707, 0.0446, 0.6655], ["O", 0.9673, 0.0636, 0.4794], ["Zr", 0.1638, 0.1557, 0.6077], ["O", 0.8697, 0.874, 0.4441], ["O", 0.7914, 0.6369, 0.6944], ["Zr", 0.2951, 0.468, 0.692], ["Zr", 0.4689, 0.887, 0.6], ["Zr", 0.8906, 0.8459, 0.7801], ["O", 0.6396, 0.2858, 0.8365], ["O", 0.2338, 0.9844, 0.9468], ["O", 0.9729, 0.4097, 0.7527], ["Ta", 0.8971, 0.5495, 0.9216], ["O", 0.3111, 0.7345, 0.9017], ["O", 0.5469, 0.2445, 0.7094], ["Zr", 0.9102, 0.3966, 0.59], ["Zr", 0.821, 0.0935, 0.7218], ["O", 0.2177, 0.242, 0.4734], ["Zr", 0.2322, 0.8817, 0.6657], ["Zr", 0.3995, 0.0336, 0.8155], ["Zr", 0.4787, 0.5625, 0.9258], ["O", 0.5597, 0.6293, 0.868], ["O", 0.8695, 0.7548, 0.6273], ["O", 0.2175, 0.0324, 0.7138], ["Ta", 0.6748, 0.6327, 0.7394], ["O", 0.2011, 0.0706, 0.8012], ["Zr", 0.7119, 0.0795, 0.6085], ["O", 0.7852, 0.4665, 0.553], ["Zr", 0.6574, 0.3724, 0.6718], ["Zr", 0.9073, 0.2208, 0.8978], ["Zr", 0.9965, 0.8811, 0.5998], ["Zr", 0.6899, 0.7307, 0.6453], ["Zr", 0.1769, 0.6419, 0.5863], ["O", 0.5741, 0.0616, 0.8339], ["O", 0.1291, 0.6281, 0.442], ["O", 0.9643, 0.0407, 0.8039], ["O", 0.3832, 0.2062, 0.8614], ["O", 0.7672, 0.7007, 0.7812], ["O", 0.0032, 0.1744, 0.7293], ["O", 0.9388, 0.2728, 0.8401], ["O", 0.6145, 0.2453, 0.6267], ["O", 0.6246, 0.1241, 0.4449], ["O", 0.05, 0.2688, 0.6369], ["O", 0.5378, 0.5407, 0.4725], ["O", 0.322, 0.7397, 0.4727], ["O", 0.2611, 0.7088, 0.8163], ["O", 0.6527, 0.5368, 0.634], ["Ta", 0.0886, 0.0393, 0.7535], ["O", 0.1273, 0.1231, 0.9963], ["O", 0.8512, 0.9842, 0.5725], ["O", 0.1575, 0.3611, 0.8195], ["O", 0.5031, 0.7181, 0.629], ["O", 0.5096, 0.4633, 0.808], ["O", 0.9549, 0.7252, 0.9529], ["O", 0.0886, 0.8619, 0.7896], ["O", 0.3755, 0.3853, 0.4429], ["O", 0.2833, 0.2323, 0.5617], ["O", 0.8248, 0.8982, 0.8455], ["O", 0.7472, 0.1379, 0.8896], ["O", 0.5509, 0.4039, 0.9012], ["Zr", 0.333, 0.3545, 0.8265], ["O", 0.6201, 0.5584, 0.9698], ["O", 0.037, 0.4398, 0.4789], ["Zr", 0.9842, 0.3383, 0.6921], ["O", 0.3791, 0.8882, 0.9895], ["O", 0.805, 0.2703, 0.6957], ["Zr", 0.5449, 0.1909, 0.8928], ["O", 0.8252, 0.2173, 0.5805], ["O", 0.0001, 0.7025, 0.7308], ["O", 0.272, 0.9566, 0.8648], ["O", 0.5234, 0.5394, 0.5603], ["O", 0.4455, 0.851, 0.8028], ["O", 0.7304, 0.3217, 0.4763], ["Zr", 0.455, 0.8449, 0.7342], ["Ta", 0.1045, 0.9665, 0.8463], ["Ta", 0.985, 0.424, 0.8091], ["O", 0.1291, 0.6189, 0.9901], ["O", 0.1017, 0.9965, 0.6405], ["O", 0.6537, 0.8933, 0.6174], ["Zr", 0.3863, 0.1443, 0.7006], ["O", 0.4839, 0.0031, 0.9081], ["O", 0.5265, 0.0657, 0.584], ["Zr", 0.4392, 0.6534, 0.8198], ["Zr", 0.8829, 0.8503, 0.9038], ["Zr", 0.6672, 0.4651, 0.8542], ["O", 0.0547, 0.528, 0.9008], ["O", 0.301, 0.5788, 0.6339], ["O", 0.4812, 0.2328, 0.9508]]}, "structure_after_r2scan": {"lattice_angstrom": [[10.88, 0.0, 0.0], [0.0, 10.88, 0.0], [0.0, 0.0, 31.702]], "sites_fractional": [["Si", 0.9577, 0.9884, 0.4323], ["Si", 0.2751, 0.2763, 0.4255], ["Si", 0.0325, 0.5116, 0.4304], ["Si", 0.2332, 0.7241, 0.429], ["Si", 0.5291, 0.0131, 0.4253], ["Si", 0.7098, 0.2395, 0.4309], ["Si", 0.4771, 0.4859, 0.4256], ["Si", 0.7614, 0.7736, 0.4275], ["Si", 0.1299, 0.3769, 0.3833], ["Si", 0.3767, 0.1215, 0.3878], ["Si", 0.1209, 0.8821, 0.3936], ["Si", 0.3726, 0.6293, 0.3833], ["Si", 0.6178, 0.3768, 0.3843], ["Si", 0.8665, 0.1363, 0.3889], ["Si", 0.6335, 0.8794, 0.3806], ["Si", 0.8743, 0.6189, 0.3919], ["Si", 0.9989, 0.25, 0.3439], ["Si", 0.2465, 0.9982, 0.3456], ["Si", 0.9996, 0.7499, 0.3469], ["Si", 0.2522, 0.5011, 0.3408], ["Si", 0.4963, 0.2472, 0.3425], ["Si", 0.7562, 0.0085, 0.3412], ["Si", 0.502, 0.7523, 0.342], ["Si", 0.752, 0.5011, 0.3445], ["Si", 0.125, 0.125, 0.3003], ["Si", 0.375, 0.375, 0.3003], ["Si", 0.125, 0.625, 0.3003], ["Si", 0.375, 0.875, 0.3003], ["Si", 0.625, 0.125, 0.3003], ["Si", 0.875, 0.375, 0.3003], ["Si", 0.625, 0.625, 0.3003], ["Si", 0.875, 0.875, 0.3003], ["Si", 0.0, 0.0, 0.2574], ["Si", 0.25, 0.25, 0.2574], ["Si", 0.0, 0.5, 0.2574], ["Si", 0.25, 0.75, 0.2574], ["Si", 0.5, 0.0, 0.2574], ["Si", 0.75, 0.25, 0.2574], ["Si", 0.5, 0.5, 0.2574], ["Si", 0.75, 0.75, 0.2574], ["Si", 0.125, 0.375, 0.2145], ["Si", 0.375, 0.125, 0.2145], ["Si", 0.125, 0.875, 0.2145], ["Si", 0.375, 0.625, 0.2145], ["Si", 0.625, 0.375, 0.2145], ["Si", 0.875, 0.125, 0.2145], ["Si", 0.625, 0.875, 0.2145], ["Si", 0.875, 0.625, 0.2145], ["Si", 0.0, 0.25, 0.1716], ["Si", 0.25, 0.0, 0.1716], ["Si", 0.0, 0.75, 0.1716], ["Si", 0.25, 0.5, 0.1716], ["Si", 0.5, 0.25, 0.1716], ["Si", 0.75, 0.0, 0.1716], ["Si", 0.5, 0.75, 0.1716], ["Si", 0.75, 0.5, 0.1716], ["Si", 0.125, 0.125, 0.1287], ["Si", 0.375, 0.375, 0.1287], ["Si", 0.125, 0.625, 0.1287], ["Si", 0.375, 0.875, 0.1287], ["Si", 0.625, 0.125, 0.1287], ["Si", 0.875, 0.375, 0.1287], ["Si", 0.625, 0.625, 0.1287], ["Si", 0.875, 0.875, 0.1287], ["Si", 0.9996, 0.9965, 0.0854], ["Si", 0.2533, 0.2502, 0.0843], ["Si", 0.9998, 0.4975, 0.0851], ["Si", 0.2483, 0.7527, 0.0864], ["Si", 0.5012, 0.9962, 0.0848], ["Si", 0.7532, 0.2462, 0.0858], ["Si", 0.5044, 0.4947, 0.0851], ["Si", 0.749, 0.754, 0.0872], ["Si", 0.1294, 0.377, 0.0404], ["Si", 0.3731, 0.1162, 0.0412], ["Si", 0.1194, 0.8699, 0.0411], ["Si", 0.3784, 0.6282, 0.0461], ["Si", 0.6256, 0.3611, 0.0414], ["Si", 0.8774, 0.1215, 0.0421], ["Si", 0.6309, 0.8722, 0.0406], ["Si", 0.8671, 0.6272, 0.0459], ["Si", 0.0233, 0.2272, 0.0011], ["Si", 0.2259, 0.0102, 0.9992], ["Si", 0.0185, 0.714, 0.0012], ["Si", 0.2437, 0.5259, 0.002], ["Si", 0.5283, 0.2058, 0.9998], ["Si", 0.7444, 0.0083, 0.9976], ["Si", 0.4746, 0.7731, 0.0022], ["Si", 0.7336, 0.5088, 0.0031], ["O", 0.0567, 0.8134, 0.871], ["Zr", 0.1489, 0.6706, 0.758], ["O", 0.3839, 0.3715, 0.6093], ["O", 0.0574, 0.7695, 0.5566], ["O", 0.0157, 0.2778, 0.5502], ["O", 0.5146, 0.2861, 0.5375], ["Ta", 0.4244, 0.2248, 0.5826], ["Zr", 0.1477, 0.3581, 0.5135], ["O", 0.4605, 0.4668, 0.6757], ["O", 0.478, 0.74, 0.9497], ["O", 0.6437, 0.4602, 0.7366], ["O", 0.8101, 0.4146, 0.8978], ["O", 0.0761, 0.4735, 0.6773], ["O", 0.8485, 0.4343, 0.6508], ["O", 0.9712, 0.2631, 0.9539], ["O", 0.8144, 0.6802, 0.8933], ["Zr", 0.4967, 0.7558, 0.4853], ["O", 0.2532, 0.2748, 0.6974], ["O", 0.6416, 0.1126, 0.9836], ["Zr", 0.9542, 0.6179, 0.6634], ["O", 0.9899, 0.0418, 0.8896], ["Ta", 0.3638, 0.8864, 0.9267], ["O", 0.3449, 0.5374, 0.8741], ["O", 0.0592, 0.0356, 0.5629], ["Zr", 0.1758, 0.628, 0.863], ["O", 0.5109, 0.6833, 0.7689], ["O", 0.3191, 0.1258, 0.6314], ["O", 0.0412, 0.6082, 0.8118], ["O", 0.7094, 0.1828, 0.769], ["O", 0.9314, 0.9336, 0.7306], ["O", 0.403, 0.935, 0.6757], ["O", 0.8613, 0.4843, 0.9751], ["O", 0.8231, 0.4727, 0.8166], ["O", 0.3982, 0.2505, 0.7888], ["O", 0.2487, 0.5316, 0.7376], ["Zr", 0.6223, 0.4242, 0.5165], ["O", 0.2127, 0.5087, 0.5406], ["Ta", 0.4619, 0.5382, 0.6147], ["O", 0.009, 0.5341, 0.5978], ["O", 0.3304, 0.4987, 0.9607], ["O", 0.6758, 0.7381, 0.4674], ["Zr", 0.5664, 0.3101, 0.7713], ["O", 0.8038, 0.9476, 0.9542], ["Zr", 0.9161, 0.1119, 0.5355], ["O", 0.4878, 0.8014, 0.544], ["O", 0.4197, 0.0337, 0.7509], ["O", 0.2777, 0.8408, 0.6049], ["O", 0.7306, 0.9571, 0.7708], ["O", 0.271, 0.7834, 0.7225], ["Zr", 0.7263, 0.0841, 0.8241], ["O", 0.0864, 0.7406, 0.641], ["O", 0.5948, 0.7712, 0.704], ["O", 0.4872, 0.9276, 0.4644], ["O", 0.7494, 0.0429, 0.6658], ["O", 0.9619, 0.0617, 0.4779], ["Zr", 0.1429, 0.1449, 0.6057], ["O", 0.866, 0.8729, 0.4428], ["O", 0.7772, 0.6382, 0.6936], ["Zr", 0.2701, 0.4528, 0.6836], ["Zr", 0.4557, 0.8831, 0.5965], ["Zr", 0.8718, 0.8498, 0.7886], ["O", 0.6416, 0.2832, 0.8332], ["O", 0.2251, 0.9704, 0.9474], ["O", 0.9944, 0.3911, 0.7552], ["Ta", 0.8957, 0.5556, 0.922], ["O", 0.321, 0.7598, 0.8862], ["O", 0.5239, 0.2434, 0.7101], ["Zr", 0.8907, 0.3853, 0.589], ["Zr", 0.7994, 0.0842, 0.7224], ["O", 0.2121, 0.2428, 0.4707], ["Zr", 0.2184, 0.871, 0.6634], ["Zr", 0.3767, 0.0585, 0.8163], ["Zr", 0.4806, 0.5486, 0.9282], ["O", 0.5725, 0.6239, 0.8715], ["O", 0.8512, 0.7468, 0.6244], ["O", 0.1965, 0.0216, 0.711], ["Ta", 0.6631, 0.636, 0.7401], ["O", 0.1795, 0.0782, 0.7977], ["Zr", 0.6929, 0.0754, 0.6075], ["O", 0.7682, 0.458, 0.5523], ["Zr", 0.6398, 0.367, 0.6711], ["Zr", 0.9043, 0.2233, 0.8988], ["Zr", 0.9793, 0.8723, 0.5972], ["Zr", 0.6732, 0.7265, 0.6444], ["Zr", 0.1567, 0.6332, 0.582], ["O", 0.554, 0.0611, 0.8373], ["O", 0.126, 0.6252, 0.4412], ["O", 0.9476, 0.0406, 0.8057], ["O", 0.3771, 0.2092, 0.8668], ["O", 0.7687, 0.6947, 0.7802], ["O", 0.9812, 0.16, 0.7265], ["O", 0.9726, 0.2857, 0.8456], ["O", 0.5912, 0.2436, 0.6265], ["O", 0.6231, 0.1201, 0.4428], ["O", 0.023, 0.2523, 0.6354], ["O", 0.5331, 0.5376, 0.4713], ["O", 0.3177, 0.7394, 0.4708], ["O", 0.2693, 0.6696, 0.8101], ["O", 0.6367, 0.5325, 0.6335], ["Ta", 0.0719, 0.0289, 0.7516], ["O", 0.1273, 0.1243, 0.9926], ["O", 0.8309, 0.9778, 0.5715], ["O", 0.1755, 0.425, 0.8305], ["O", 0.4888, 0.7122, 0.6253], ["O", 0.5031, 0.4645, 0.8108], ["O", 0.955, 0.7285, 0.9533], ["O", 0.0787, 0.8624, 0.7887], ["O", 0.3751, 0.3828, 0.4403], ["O", 0.2616, 0.2181, 0.5588], ["O", 0.8061, 0.9001, 0.8488], ["O", 0.7391, 0.1462, 0.889], ["O", 0.5417, 0.3915, 0.8972], ["Zr", 0.3502, 0.3741, 0.8384], ["O", 0.6292, 0.5517, 0.9683], ["O", 0.0239, 0.4359, 0.4751], ["Zr", 0.9665, 0.326, 0.6917], ["O", 0.3764, 0.8852, 0.991], ["O", 0.7858, 0.2666, 0.6976], ["Zr", 0.5395, 0.1878, 0.898], ["O", 0.8008, 0.2107, 0.5779], ["O", 0.0066, 0.6833, 0.7207], ["O", 0.2562, 0.9833, 0.8634], ["O", 0.5123, 0.53, 0.559], ["O", 0.4209, 0.8684, 0.8058], ["O", 0.7234, 0.3136, 0.4759], ["Zr", 0.4397, 0.8502, 0.737], ["Ta", 0.0917, 0.9724, 0.8459], ["Ta", 0.9911, 0.431, 0.8107], ["O", 0.1326, 0.6213, 0.9877], ["O", 0.0861, 0.9839, 0.6385], ["O", 0.6362, 0.8905, 0.6178], ["Zr", 0.3705, 0.1343, 0.6966], ["O", 0.4781, 0.0019, 0.913], ["O", 0.5135, 0.0622, 0.581], ["Zr", 0.4422, 0.6906, 0.8303], ["Zr", 0.8837, 0.8574, 0.9063], ["Zr", 0.6688, 0.4614, 0.8534], ["O", 0.0488, 0.5318, 0.8981], ["O", 0.2846, 0.5775, 0.6295], ["O", 0.4743, 0.2409, 0.9538]]}, "definitions": "The barrier for holes is the channel's valence edge less the insulator's, and that for electrons is the insulator's conduction edge less the channel's. By our own rule, the glass's valence edge passes over one filled level for every 20 anions, which in oxides usually puts it 0.2 to 0.7 eV under the highest, and with nitrogen can put it further. Its conduction edge passes over up to as many empty levels that are spread over fewer than ten atoms.", "run_times": ["r²SCAN and HSE06 on the channel's crystal in our DFT code (8 atoms): 26 s on 16 vCPUs (Intel Xeon).", "melt, quench and vibrations of the glass with PET-MAD, 6 runs (93 atoms): 1,764 to 1,951 s each on 4 vCPUs (AMD EPYC).", "r²SCAN relaxation of the glass in our DFT code, 6 runs (93 atoms): 109 to 373 s each on 16 vCPUs (AMD EPYC, Intel Xeon).", "levels of the glass in our DFT code, once with HSE06 and twice with dielectric-dependent PBE0, 6 runs (93 atoms): 173 to 375 s each on 16 vCPUs (AMD EPYC).", "melt and quench of the insulator on the channel with PET-MAD, 10 runs (228 atoms): 620 to 1,123 s each on 16 vCPUs (AMD EPYC, Intel Xeon).", "r²SCAN relaxation of the stack in our DFT code, 10 runs (228 atoms): 136 to 507 s each on 16 vCPUs (AMD EPYC, Intel Xeon)."]}